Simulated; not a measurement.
{"formula": "K3Ca2PdO6", "space_group": "C2/m", "property": "band gap", "method": {"name": "HSE06, without phonons or spin–orbit coupling", "program": "dft", "known_error": "In our one test on a magnet of a 4d or 5d metal HSE06's gap was about 2 eV wider than the measured one, and in 44 magnetic insulators of 3d metals it missed by 0.7 eV on average."}, "notes": ["The least direct gap is taken within one spin.", "HSE06's band edges were sought on its k-mesh, at points where the ground state's bands lie at or near their edges, and where its own levels pointed to a narrower gap. So a place that symmetry doesn't fix is usually taken from those bands, and is only rough.", "Coordinates of k are in the reciprocal axes of the conventional cell.", "The remaining notes are on the crystal's structure and ground state.", "Without a U, r²SCAN can turn an insulating oxide or halide with moments into a metal.", "r²SCAN can give a metal moments that are too large, or that the real one lacks, and can choose the wrong order."], "caution": "Some of these results are doubtful; see the notes after them.", "values": {"band_gap_eV": 0.57, "gap_type": "indirect", "valence_top_at": "zone-boundary point k = (0.5, 0.5, −0.5)", "conduction_bottom_at": "Γ", "least_direct_gap_eV": 0.74, "least_direct_gap_at": "near k = (0.17, 0, −0.17)", "sizes_of_the_largest_moments_within_atomic_spheres_μB": {"Pd": 0.4, "O": 0.12}}, "structure": {"cell": {"a": 5.798, "b": 10.025, "c": 6.365, "beta": 107.82}, "sites": [["K", "2a", 0, 0, 0], ["K", "4g", 0, 0.3321, 0], ["Ca", "4h", 0, 0.1664, 0.5], ["Pd", "2d", 0, 0.5, 0.5], ["O", "4i", 0.2694, 0, 0.6878], ["O", "8j", 0.2092, 0.3534, 0.687]], "relaxed_in": "r²SCAN", "starting_structure": "a calculated one from the Alexandria database"}, "ground_state": {"method": "r²SCAN", "program": "dft", "energy_above_hull_meV_per_atom": 50, "band_gap_eV": 0.0, "magnetic_order": "ferromagnetic"}, "notes_on_the_results": {"notes": ["Both edges belong to the minority spin.", "HSE06 can hold up moments and open a false gap in a compound of a 4d or 5d metal that is really a metal, as many ruthenates and molybdates are.", "The structure was relaxed as a metal's, since r²SCAN leaves it no gap.", "The remaining notes are on the crystal's structure and ground state.", "The ground state's Fermi level lies about 0.2 eV below a gap of about 2.0 eV, with 1 hole between them for every 12 atoms."]}, "run_times": {"this_property": ["HSE06 single point with band energies, 3 runs (12 atoms, 100 k-points, spin-polarised): from 46 s (bands at 9 k-points) to 1.7 min (bands at 15 k-points) on 16 vCPUs, summing to 4.1 min.", "PBEsol+U single point (12 atoms, 18 k-points, spin-polarised): 8 s on 4 vCPUs (Intel Xeon).", "HSE06 single point (12 atoms, 100 k-points, spin-polarised): 2.6 min on 16 vCPUs (Intel Xeon).", "Together these used 1.8 vCPU-hours."]}}